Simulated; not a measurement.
{"property": "core-level binding energies and their shifts (XPS)", "surface": "amorphous InGaZnO₄ with 6.9 OH per nm²", "species": "What this step leaves on the surface.", "step": "Later ligand exchange, on amorphous InGaZnO₄ with 6.9 OH per nm²: first Ta(NMe₂)₅ binds at O–H and loses NMe₂ as HNMe₂; and in this step the grafted group loses NMe₂ as HNMe₂ to another O–H", "equation": "O–H* + O–Ta(NMe₂)₄* → (O)₂Ta(NMe₂)₃* + HNMe₂", "notation": "A star marks what is bound to the surface. The atoms before a grafted atom count the surface's hydrogens that its ligands have taken, and it may be bonded to more. NMe₂ is dimethylamido.", "molecules": ["Ta(NMe₂)₅, pentakis(dimethylamido)tantalum (PDMAT)", "HNMe₂, dimethylamine"], "structure_from": "r²SCAN+rVV10 in our DFT code relaxed it, after a search with a learned potential. In that functional the step's energy is +1.59 eV, where a negative one is downhill. That doesn't show that the step occurs, and the product may have lower forms.", "series": ["Core levels after a step on several surfaces: first Ta(NMe₂)₅ binds at X–H and loses NMe₂ as HNMe₂; and in this step the grafted group loses NMe₂ as HNMe₂ to another X–H, changing the surface", "Core levels after a step on amorphous InGaZnO₄ with 6.9 OH per nm²: first TaL₅ binds at O–H and loses L as HL; and in this step the grafted group loses L as HL to another O–H, changing the ligand L", "Core levels after a step on amorphous InGaZnO₄ with 6.9 OH per nm²: Ta(NMe₂)₅ loses one NMe₂ after another, the first as it arrives from the gas, changing the number of ligands already lost"], "slab": "The slab was cut from a glass that the learned potential PET-MAD-S 1.6 quenched from the melt, and that r²SCAN+rVV10 relaxed to zero stress. Its lower part is held, and carries three split water molecules. That potential placed the water, and annealed the slab, and r²SCAN+rVV10 then chose among several forms. Here its cell has 55 O, 12 Zn, 12 In, 12 Ga, 30 H, Ta, 6 C and 3 N in all, on 1.16 nm², which makes 0.86 of the added species per nm². This is one patch of 1.2 nm² of one glass, whose sites differ from each other and from other patches'. The clean face is metastable, as a rearranged form of a slab of 105 atoms lies about 0.4 eV lower in r²SCAN+rVV10.", "definition": "A binding energy is the energy that takes one electron out of that atom's core shell, with the other electrons relaxed and the nuclei held, as in the main line of an X-ray photoelectron spectrum (XPS). It counts from the clean face's vacuum level, with the substrate's own lines held where they are on the clean face, as spectra are aligned in practice. A measured spectrum counts from the sample's Fermi level, and so lies several eV lower, so it's the distances between the lines here, the substrate's included, that compare with one. A shift is this line less the other, so that a positive one is a higher binding energy. Its initial-state part is the change in the depth of the shell's Kohn–Sham level without a hole, and its final-state part is the rest, which is negative where the hole is better screened. Satellites, multiplets and vibrations are left out.", "method": "Plane-wave PAW DFT in VASP 6.6.1, in r²SCAN, HSE06 and PBEsol, all on that one structure, with a cutoff of 450 eV, real-space projectors, Gaussian smearing of 0.05 eV, the Γ point, and the Coulomb kernel cut off across the vacuum. The PAW files are O, Zn, In_d, Ga_d, H, Ta_pv, C and N_GW. Each energy is the difference of two self-consistent total energies, with and without the hole (ΔSCF). The hole is spherical and has no spin, and the rest of the core is frozen. The runs have no spin. The electron leaves the slab. Our own classical correction turns the thin slab, with a hole in every cell, into a thick solid with one hole. It treats the hole as a charge in a layered dielectric (after Komsa and Pasquarello, Phys. Rev. Lett. 110, 095505, 2013), whose permittivity is the slab's own answer to a field in r²SCAN. With a hole the bands' fillings are held, with few or no empty bands, so VASP's warnings of too few bands and of their order are expected. The energy is minimised until a step gains under 3 meV, or for at most 16 steps (twice, if those still gain over 30), in PBEsol from the ground state's orbitals, and then in each other functional from the last one's. That aims at the state which grows out of the ground state, though where the hole pulls an empty level down, electrons can drift into it. Charges are Bader's, from critic2, and count the hole's own. They're only a rough guide to a shift, since a hole makes its atom's basin swell, and the border between two atoms of one element moves easily. So a species' gain of Bader electrons overstates what the hole draws from the slab, most of all where its atom is bonded to the surface. A bond here is a distance within about 0.4 Å of the sum of two covalent radii.", "scale": "The calculation gives only differences, so each functional is made to match one measured line of each element, which no shift depends on: Ta 4f7/2 at 21.6 eV from the Fermi level in tantalum (as given by the X-Ray Data Booklet), with HSE06 made to match r²SCAN on TaCl5 gas instead; N 1s at 405.52 eV in NH3 gas (as given by Jana and Herbert, 2023); C 1s at 290.84 eV in CH4 gas (as given by Wang and Chong, 2025); O 1s at 539.9 eV in H2O gas (as given by Ozaki et al., 2016); Ga 2p3/2 at 1116.4 eV from the Fermi level in gallium (as given by the X-Ray Data Booklet), with HSE06 made to match r²SCAN on GaMe3 gas instead; In 3d5/2 at 443.9 eV from the Fermi level in indium (as given by the X-Ray Data Booklet), with HSE06 made to match r²SCAN on InMe3 gas instead; Zn 2p3/2 at 1021.8 eV from the Fermi level in zinc (as given by the X-Ray Data Booklet), with HSE06 made to match r²SCAN on ZnMe2 gas instead. ", "known_errors": "Our lab check was on OH, water and small molecules on oxides, half of them on TiO₂. r²SCAN missed 14 measured shifts between two lines of one element in one sample by 0.30 eV on average, or 11% of their mean size (HSE06 by 0.31 eV and PBEsol by 0.29 eV), and by 1.1 at most, and had the right sign in 14 of the 14 of 0.2 eV or more. It missed 4 distances between lines of unlike elements by 0.34 eV on average, or 0.16% (HSE06 by 0.26 eV and PBEsol by 0.53 eV), and by 0.5 at most. That met our own marks. It had no case like this one, with such a species on this sort of substrate, so these values' errors may be larger. A transition metal's own line in a compound is less sure: r²SCAN missed 6 measured shifts of Ti, Cr, Fe and Co between gases by 0.45 eV on average, or 18% (HSE06 by 0.30 eV). The scale of Ta, Ga, In and Zn is set in a metallic crystal, and carries over to other materials less well. On such scales r²SCAN's binding energies of gases were off from measurements by -0.1 to +0.1 eV for Sn, -1.2 to -0.3 eV for Ti, -1.1 to -0.3 eV for Cr, +0.3 to +0.4 eV for Fe and +0.2 to +0.9 eV for Co (at most 0.3%), and no other element was tested. A distance between such a line and another element's has that error too, and shifts between like compounds should be surer. On the molecules by which we chose the PAW files, r²SCAN's shifts differed on average from those of all-electron PySCF, whose whole core relaxes, by 0.19 eV for Ta (6%; 3 molecules; 0.07 eV in the final-state part alone), 0.04 eV for N (1%; 8 molecules; 0.02 eV in the final-state part alone), 0.05 eV for C (1%; 10 molecules; 0.03 eV in the final-state part alone), 0.03 eV for O (2%; 8 molecules; 0.05 eV in the final-state part alone), 0.04 eV for Ga (2%; 4 molecules; 0.29 eV in the final-state part alone), 0.04 eV for In (2%; 3 molecules; 0.08 eV in the final-state part alone) and 0.14 eV for Zn (6%; 3 molecules; 0.29 eV in the final-state part alone). In tests on a few insulators and semiconductors, a line moved by 0.03 eV on average and 0.16 at most with the holes twice as far apart, at the same coverage (21 holes, in PBEsol); by 0.03 eV on average and 0.10 at most with a thicker slab (9 holes, in PBEsol); by 0.01 eV on average and 0.08 at most with a finer k-mesh (15 holes, in PBEsol); by 0.03 eV on average and 0.13 at most with a cutoff of 600 eV and exact projectors (9 holes, in r²SCAN). Between our thin slabs of one compound, the distance of the substrate's own lines from each other varies by up to about 0.4 eV (0.7 in SrTiO₃). No shift of a surface species from a free molecule was checked against measurements, and such a one also has the error of the face's vacuum level. The lines are for this coverage, and include the field of the species in the other cells. In three PBEsol tests outside metals, a quarter of the coverage moved a line by 0.14 to 0.37 eV, or 14 to 27% of the species' change to the vacuum level. A line also depends on its structure: bonds 0.02 Å shorter moved one molecule's Hf 4f by 0.22 eV.", "not_calculated": "The lines of 2 further sorts of atom in or beside the species.", "substrate": {"about": "Its own lines are of a hole on one atom near the clean slab's middle, which is only 5 Å under its outermost atoms, moved by their initial-state shifts to the mean of that element's atoms there.", "binding_energy_eV": {"In 3d5/2": {"r²SCAN": 448.97, "HSE06": 449.05, "PBEsol": 448.82}, "Ga 2p3/2": {"r²SCAN": 1121.72, "HSE06": 1121.84, "PBEsol": 1121.49}, "Zn 2p3/2": {"r²SCAN": 1025.85, "HSE06": 1025.97, "PBEsol": 1025.75}, "O 1s": {"r²SCAN": 534.55, "HSE06": 534.54, "PBEsol": 534.64}}, "standard_deviation_of_those_atoms'_levels_in_r²SCAN_eV": {"In": 0.35, "Ga": 0.36, "Zn": 0.21, "O": 0.43}, "electronic_permittivity_in_the_slab's_middle_in_r²SCAN": 4.1, "change_of_the_vacuum_level_from_the_clean_face's_in_r²SCAN_eV": -0.99}, "lines": [{"line": "Ta 4f7/2", "atom": "Ta1", "which_is": "Ta in C6H18N3Ta, bonded to 3 N, and to 2 O of the surface", "atoms_like_it_with_itself": 1, "bond_lengths_ang": {"N": [1.94, 1.99, 2.01], "surface O": [1.99, 2.02]}, "height_over_the_clean_face's_outermost_heavy_atom_ang": 0.9, "binding_energy_eV": {"r²SCAN": 30.33, "HSE06": 30.37, "PBEsol": 29.75}, "shifts": [{"from": "free Ta(NMe2)5's Ta bonded to 5 N", "eV": {"r²SCAN": 0.95, "HSE06": 1.03, "PBEsol": 0.85}, "initial-state_part_in_r²SCAN_eV": 1.65, "final-state_part_in_r²SCAN_eV": -0.7}], "in_r²SCAN": {"bader_charge_without_and_with_the_hole_e": [2.64, 2.39], "species'_gain_of_bader_electrons_with_the_hole": 0.38, "correction_for_the_hole's_images_already_included_eV": 3.13}}, {"line": "N 1s", "atom": "N2", "which_is": "N in C6H18N3Ta, bonded to 2 C and Ta", "atoms_like_it_with_itself": 2, "bond_lengths_ang": {"C": [1.45, 1.45], "Ta": [1.99]}, "height_over_the_clean_face's_outermost_heavy_atom_ang": 2.0, "binding_energy_eV": {"r²SCAN": 403.31, "HSE06": 403.42, "PBEsol": 403.42}, "shifts": [{"from": "free Ta(NMe2)5's N bonded to 2 C and Ta (the mean of 5 such atoms, at 402.88 eV in r²SCAN, which lie from 402.74 to 403.32)", "eV": {"r²SCAN": 0.43, "HSE06": 0.48, "PBEsol": 0.36}, "initial-state_part_in_r²SCAN_eV": 1.24, "final-state_part_in_r²SCAN_eV": -0.81}], "in_r²SCAN": {"bader_charge_without_and_with_the_hole_e": [-1.28, -1.2], "species'_gain_of_bader_electrons_with_the_hole": 0.2, "range_of_the_like_atoms'_initial-state_shifts_from_this_one_eV": [0.0, 0.05], "correction_for_the_hole's_images_already_included_eV": 3.19}}, {"line": "N 1s", "atom": "N3", "which_is": "N in C6H18N3Ta, bonded to 2 C and Ta", "atoms_like_it_with_itself": 1, "bond_lengths_ang": {"C": [1.46, 1.46], "Ta": [1.94]}, "height_over_the_clean_face's_outermost_heavy_atom_ang": 1.4, "binding_energy_eV": {"r²SCAN": 403.92, "HSE06": 404.05, "PBEsol": 403.99}, "shifts": [{"from": "free Ta(NMe2)5's N bonded to 2 C and Ta (the mean of 5 such atoms, at 402.88 eV in r²SCAN, which lie from 402.74 to 403.32)", "eV": {"r²SCAN": 1.03, "HSE06": 1.11, "PBEsol": 0.93}, "initial-state_part_in_r²SCAN_eV": 1.85, "final-state_part_in_r²SCAN_eV": -0.82}], "in_r²SCAN": {"bader_charge_without_and_with_the_hole_e": [-1.25, -1.16], "species'_gain_of_bader_electrons_with_the_hole": 0.19, "correction_for_the_hole's_images_already_included_eV": 3.13}}, {"line": "C 1s", "atom": "C4", "which_is": "C in C6H18N3Ta, bonded to 3 H and N", "atoms_like_it_with_itself": 6, "bond_lengths_ang": {"H": [1.09, 1.1, 1.1], "N": [1.46]}, "height_over_the_clean_face's_outermost_heavy_atom_ang": 3.6, "binding_energy_eV": {"r²SCAN": 291.03, "HSE06": 291.12, "PBEsol": 290.92}, "shifts": [{"from": "free Ta(NMe2)5's C bonded to 3 H and N", "eV": {"r²SCAN": 0.36, "HSE06": 0.43, "PBEsol": 0.28}, "initial-state_part_in_r²SCAN_eV": 1.1, "final-state_part_in_r²SCAN_eV": -0.74}], "in_r²SCAN": {"bader_charge_without_and_with_the_hole_e": [0.32, -0.75], "species'_gain_of_bader_electrons_with_the_hole": 0.17, "range_of_the_like_atoms'_initial-state_shifts_from_this_one_eV": [-0.22, 0.2], "correction_for_the_hole's_images_already_included_eV": 3.39}}, {"line": "O 1s", "atom": "O5", "which_is": "surface O bonded to Zn and Ga, and to Ta of the species", "atoms_like_it_with_itself": 1, "bond_lengths_ang": {"Zn": [1.94], "Ga": [2.02], "species Ta": [2.02]}, "height_over_the_clean_face's_outermost_heavy_atom_ang": -0.5, "binding_energy_eV": {"r²SCAN": 535.66, "HSE06": 535.7, "PBEsol": 535.74}, "shifts": [{"from": "the substrate's own line", "eV": {"r²SCAN": 1.12, "HSE06": 1.17, "PBEsol": 1.09}, "initial-state_part_in_r²SCAN_eV": 0.94, "final-state_part_in_r²SCAN_eV": 0.18}], "in_r²SCAN": {"bader_charge_without_and_with_the_hole_e": [-1.28, -0.81], "correction_for_the_hole's_images_already_included_eV": 2.94}}, {"line": "Ga 2p3/2", "atom": "Ga6", "which_is": "surface Ga bonded to 5 O", "atoms_like_it_with_itself": 1, "bond_lengths_ang": {"O": [1.82, 1.86, 1.86, 2.13, 2.22]}, "height_over_the_clean_face's_outermost_heavy_atom_ang": -4.8, "binding_energy_eV": {"r²SCAN": 1121.74, "HSE06": 1121.89, "PBEsol": 1121.5}, "shifts": [{"from": "the substrate's own line", "eV": {"r²SCAN": 0.02, "HSE06": 0.05, "PBEsol": 0.01}, "initial-state_part_in_r²SCAN_eV": 0.05, "final-state_part_in_r²SCAN_eV": -0.03}], "in_r²SCAN": {"bader_charge_without_and_with_the_hole_e": [1.87, 2.24], "correction_for_the_hole's_images_already_included_eV": 2.66}}, {"line": "O 1s", "atom": "O7", "which_is": "surface O bonded to 2 Ga", "atoms_like_it_with_itself": 1, "bond_lengths_ang": {"Ga": [1.77, 1.82]}, "height_over_the_clean_face's_outermost_heavy_atom_ang": -1.0, "binding_energy_eV": {"r²SCAN": 534.97, "HSE06": 534.99, "PBEsol": 535.03}, "shifts": [{"from": "the substrate's own line", "eV": {"r²SCAN": 0.42, "HSE06": 0.46, "PBEsol": 0.38}, "initial-state_part_in_r²SCAN_eV": 0.04, "final-state_part_in_r²SCAN_eV": 0.38}], "in_r²SCAN": {"bader_charge_without_and_with_the_hole_e": [-1.23, -0.74], "correction_for_the_hole's_images_already_included_eV": 2.82}}, {"line": "O 1s", "atom": "O8", "which_is": "surface O bonded to Ga and In, and to Ta of the species", "atoms_like_it_with_itself": 1, "bond_lengths_ang": {"Ga": [1.92], "In": [2.11], "species Ta": [1.99]}, "height_over_the_clean_face's_outermost_heavy_atom_ang": -0.6, "binding_energy_eV": {"r²SCAN": 535.51, "HSE06": 535.56, "PBEsol": 535.56}, "shifts": [{"from": "the substrate's own line", "eV": {"r²SCAN": 0.96, "HSE06": 1.03, "PBEsol": 0.91}, "initial-state_part_in_r²SCAN_eV": 0.83, "final-state_part_in_r²SCAN_eV": 0.13}], "in_r²SCAN": {"bader_charge_without_and_with_the_hole_e": [-1.25, -0.79], "correction_for_the_hole's_images_already_included_eV": 2.93}}], "agreement_of_the_functionals": {"shifts_whose_sign_they_agree_on": 7, "shifts_whose_sign_they_disagree_on": 0, "other_shifts_within_0.1_eV_of_zero_in_one_or_more": 1, "their_mean_span": "0.12 eV, or 18% of the shifts' mean size"}, "clean_face's_top_atoms'_binding_energies_in_r²SCAN_eV": ["O bonded to H, Ga and In, 2.7 Å deep: 535.99", "O bonded to H, Ga and In, 0.3 Å deep: 537.20", "Ga bonded to 4 O, 2.0 Å deep: 1121.90", "Ga bonded to 4 O, 2.5 Å deep: 1122.23", "O bonded to H and Ga, 0.0 Å deep: 536.09", "O bonded to H and Ga, 0.4 Å deep: 536.46", "O bonded to H and 2 Zn, 1.8 Å deep: 536.45", "O bonded to H, In and Zn, 0.5 Å deep: 535.83", "Ga bonded to 5 O, 1.8 Å deep: 1122.26"], "structure": {"about": "In Å, with z along the outward normal. The atoms with lines are numbered, and the rest of the species and the slab's nearest atoms follow.", "cell_ang": [[10.829, 0.0, 0.0], [0.318, 10.751, 0.0], [0.0, 0.0, 26.0]], "atoms": ["Ta1 0.00 0.00 0.00", "N2 0.14 -1.65 1.09", "N3 1.63 0.98 0.40", "C4 -1.23 0.61 2.65", "O5 -0.83 1.09 -1.48", "Ga6 -2.29 -0.49 -5.76", "O7 -3.05 -0.96 -1.92", "O8 0.28 -1.16 -1.60", "C -2.55 1.64 0.97", "N -1.33 0.90 1.22", "H -2.65 1.91 -0.08", "H -2.56 2.56 1.56", "H -3.43 1.06 1.26", "H -1.34 1.54 3.22", "H -0.27 0.17 2.91", "H -2.02 -0.08 2.98", "C -0.86 -2.68 0.87", "C 1.11 -2.03 2.10", "H -1.56 -2.38 0.09", "H -1.43 -2.88 1.79", "H -0.39 -3.63 0.55", "H 1.63 -2.95 1.82", "H 1.85 -1.24 2.24", "H 0.62 -2.20 3.07", "C 1.70 2.37 0.83", "C 2.92 0.47 -0.04", "H 0.73 2.70 1.19", "H 2.44 2.49 1.62", "H 1.99 3.02 -0.01", "H 3.67 0.61 0.75", "H 2.86 -0.60 -0.25", "H 3.27 0.99 -0.93", "Ga -2.56 0.66 -2.45", "O -0.62 -0.10 -6.38", "Ga -2.84 -2.23 -3.21", "O -3.94 0.18 -5.23", "O -2.25 -2.20 -5.03", "Ga 0.03 -0.15 -3.21", "Zn -1.04 2.94 -2.02", "H 3.00 -1.24 -2.24", "In 1.02 -2.96 -2.41", "O -1.54 0.39 -3.97", "H 0.34 -5.08 -0.92", "O -2.99 -0.63 -7.86", "O -3.00 2.42 -2.30", "H 3.35 3.46 -1.99", "O 3.15 -2.20 -2.31", "H 1.88 1.68 -3.09", "O 0.76 -1.53 -4.24", "O 1.14 -4.81 -1.40", "O 2.71 3.22 -2.68", "H -1.83 4.62 -0.35", "O -4.61 -2.81 -3.41", "O 1.63 0.77 -3.36", "Zn -3.00 -2.60 -7.73", "Ga -4.02 1.99 -5.43"]}, "run_times": ["the ground state of a slab in VASP, in PBEsol and then r²SCAN and then HSE06, with its answer to a field (131 atoms): 1,656 s on 16 vCPUs (AMD EPYC).", "a core hole of a slab in VASP, in PBEsol and then r²SCAN and then HSE06, 8 runs (131 atoms): 982 to 1,981 s each on 16 vCPUs (AMD EPYC)."]}